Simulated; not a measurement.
{"material": "amorphous SiO₂/largely crystalline HfO₂ with an oxide layer of 50% C and 50% Sr", "family": "dipole layers between amorphous silica and largely crystalline hafnia", "design": {"dopant": "C", "codopant": "Sr", "share": 50}, "added_cations_1e14_per_cm2": {"C": 3.63, "Sr": 3.63}, "method": "Learned potentials made this structure. NEP89 quenched the two films, and PET-MAD relaxed them, and then, with every mass set to 25 u, melted the middle of the stack at 5000 K, held it at 3200 K for 4.5 ps, cooled it to 1400 K in 9 ps and then to 100 K, and relaxed it. r²SCAN at 500 eV (PAW, Γ point, dipole correction) then relaxed it for up to 12 steps, towards 0.12 eV/Å. Atoms tagged 0 stayed where the potentials put them, and those tagged 2 moved as one body. The undoped stacks' and crystalline oxides' values were calculated beforehand in the DFT code, with the same PAW files. A threshold shift is the vacuum step of a blank, which is the same stack with a layer of HfO₂, less this stack's. In trials with C alone, no chain of bonds joined the silica to the hafnia in 12 of 16 cells. The shift of such a cell is that of two separate faces with the oxide between them, and not of a bonded gate stack. About half of the carbon was free CO₂.", "check_against_measurements": "This method missed its check: for six elements, differences between mean shifts were 0.32 V off, where 0.25 was allowed and predicting no change gives 0.44. That supports a large change's direction, and not its size. The other quantities are unchecked. No measured shift was compared for C. Measured with Sr alone, in other stacks: the most negative of five caps of unknown dose (Kirsch et al., Applied Physics Letters, 2008), whose shifts were 0.25 to 0.6 V in size (Sivasubramani et al., VLSI Symposium 2007).", "limits": "There is no silicon channel, gate metal or fixed charge, and the layer was put at the interface by hand. The potentials have no explicit long-range electrostatics. PET-MAD's energies favour large dipoles more than r²SCAN's do, so it probably exaggerates differences between layers. The slab's free faces can set its gap. The melt's height is fixed by an assumed volume for each oxide, which the added thickness mostly repeats.", "note": "This is one small glass. Its step scatters from glass to glass by 0.6 to 1.2 V, depending on the layer, so only the mean of many is a prediction. A state's shares are as the DFT code divides it among the atoms, and another division would give other shares.", "zero_of_the_shifts": "The blank only adds HfO₂ to HfO₂, which should shift nothing, yet its vacuum step lies 0.26 ± 0.05 V from that of the stack with no layer, for an unknown cause. So the zero of these shifts is unsure by about that much, and those from the blank were mostly more negative than the measured ones.", "threshold_shift_of_all_cells_V": {"mean": -0.908, "standard_error": 0.102, "cells": 125, "mean_from_the_stack_with_no_layer": -0.639}, "r2SCAN": {"vacuum_step_hafnia_less_silica_eV": -1.102, "slab_gap_eV": 4.253, "highest_filled_state_shares": {"O": 0.94, "Si": 0.04, "Hf": 0.01, "Sr": 0.01, "C": 0.0}, "lowest_empty_state_shares": {"O": 0.4, "Si": 0.0, "Hf": 0.6, "Sr": 0.0, "C": 0.0}, "threshold_shift_V": -0.312, "largest_force_left_eV_per_angstrom": 0.11, "dopants": {"C": {"effective_coordination_number": 2.45, "oxygen_bond_angstrom": 1.221, "share_of_its_oxygens_on_Si": 0.0, "share_of_its_oxygens_on_Hf": 0.3}, "Sr": {"effective_coordination_number": 5.65, "oxygen_bond_angstrom": 2.565, "share_of_its_oxygens_on_Si": 0.3, "share_of_its_oxygens_on_Hf": 0.55}}, "Si_O_Si_bridges": 46, "oxygens_on_one_Si": 4, "O_O_bonds": 0}, "structure_from_the_learned_potentials": {"cell_angstrom": [10.5, 10.5, 30.0], "elements": "O O O O O Si Si O Si Si Si O Si Si O O O Si O Si Si O O Si Si Si O O O O O Si O O O O O O O O Si O O O Si O O O O O O O O Si O O O Si Si O Si Si Si O Si O Si O O O O O Hf O O O Hf O Hf O O O O O O O Hf O O O Hf Hf O O O O Hf O O O O O O Hf Hf O Hf O Hf O O Hf O O Hf Hf O O Hf O Hf O Hf O Hf O Hf O O Hf O Hf O O Hf O O O O O O O Hf Hf Sr C O O O O C O O O Sr O Sr O O Sr O C O C", "tags": "10101100000011110010110100110001001100111010000101011100101101001011011021122222121211221221222121211111111222211122211221121112221212122121121111111111111111111111", "positions_angstrom": [[9.539, 7.419, 10.788], [6.463, 9.793, 5.399], [6.097, 5.843, 14.376], [7.145, 3.904, 5.78], [5.088, 5.664, 11.887], [9.333, 0.783, 9.161], [5.062, 9.721, 6.237], [4.737, 3.018, 6.323], [2.286, 0.317, 6.317], [1.471, 7.931, 7.586], [6.609, 5.971, 8.672], [3.157, 4.156, 8.053], [2.772, 4.724, 14.224], [8.522, 6.115, 10.946], [1.135, 8.023, 9.166], [3.611, 3.877, 13.052], [5.326, 6.929, 8.298], [5.747, 4.28, 6.515], [1.276, 8.953, 11.467], [3.699, 2.698, 7.513], [0.146, 8.555, 10.333], [4.454, 1.837, 11.366], [3.79, 0.089, 5.681], [3.547, 5.198, 12.012], [8.681, 3.822, 6.348], [6.807, 9.943, 8.666], [9.898, 9.956, 9.931], [4.024, 8.533, 11.188], [4.597, 8.189, 6.127], [6.177, 4.528, 8.066], [0.676, 4.201, 8.692], [3.583, 1.613, 10.027], [8.748, 3.639, 7.968], [8.982, 10.395, 5.46], [7.896, 5.842, 12.423], [7.083, 6.196, 10.17], [1.889, 9.407, 7.028], [8.011, 6.479, 7.952], [9.726, 2.195, 9.895], [7.697, 0.722, 9.148], [2.183, 4.101, 9.369], [4.516, 2.015, 8.732], [1.781, 9.913, 16.387], [9.978, 0.842, 7.676], [9.97, 1.032, 6.06], [5.452, 10.163, 7.776], [8.366, 7.775, 5.637], [2.299, 2.613, 10.015], [2.732, 6.909, 7.333], [2.949, 0.104, 10.038], [0.962, 0.732, 5.453], [2.59, 5.984, 13.143], [3.066, 10.494, 12.645], [2.772, 9.576, 11.31], [9.45, 2.54, 5.701], [2.49, 1.681, 7.19], [6.307, 7.846, 12.411], [7.912, 9.303, 5.978], [5.619, 8.903, 11.426], [6.394, 9.108, 9.999], [9.066, 6.73, 6.692], [6.327, 6.275, 12.871], [4.341, 6.862, 6.988], [4.889, 5.607, 6.083], [4.526, 0.836, 12.674], [9.337, 5.275, 6.01], [9.72, 3.71, 9.259], [5.696, 10.3, 12.242], [0.046, 7.358, 7.022], [2.753, 5.077, 10.571], [9.296, 4.786, 10.398], [7.828, 9.237, 7.612], [9.597, 9.418, 23.061], [7.597, 1.944, 16.263], [6.864, 2.628, 20.237], [0.21, 0.668, 22.782], [6.928, 7.668, 24.152], [5.777, 2.418, 24.591], [4.337, 2.416, 23.072], [2.969, 9.41, 24.534], [6.659, 0.692, 18.717], [0.525, 5.919, 24.597], [6.044, 4.005, 17.326], [5.777, 5.922, 24.591], [9.344, 2.376, 20.96], [0.958, 2.562, 17.359], [6.929, 4.169, 24.157], [2.968, 5.913, 24.545], [6.868, 9.433, 20.669], [0.21, 4.167, 22.785], [9.594, 2.419, 23.064], [3.254, 7.638, 20.415], [2.932, 0.667, 22.586], [5.457, 4.166, 22.775], [2.968, 2.409, 24.55], [4.343, 7.823, 18.797], [9.596, 5.919, 23.06], [0.702, 5.533, 17.391], [0.525, 2.416, 24.601], [1.82, 6.304, 20.061], [3.693, 2.43, 20.815], [4.25, 9.501, 20.906], [3.344, 4.445, 18.4], [5.595, 9.43, 19.041], [7.887, 4.31, 20.558], [0.242, 1.323, 12.835], [0.103, 9.603, 19.319], [5.458, 7.665, 22.766], [4.34, 5.914, 23.071], [2.935, 7.654, 22.586], [8.216, 2.422, 24.529], [0.137, 5.82, 19.255], [3.826, 1.532, 16.733], [6.953, 5.993, 20.14], [1.677, 7.664, 24.17], [1.675, 4.163, 24.177], [8.185, 4.168, 22.572], [3.532, 5.067, 15.626], [1.999, 4.19, 16.911], [8.185, 0.672, 22.572], [6.926, 0.669, 24.155], [9.38, 9.57, 20.901], [2.941, 0.581, 20.452], [8.216, 9.419, 24.522], [10.447, 2.445, 19.056], [9.204, 0.76, 18.829], [7.89, 0.782, 20.456], [2.932, 4.156, 22.593], [0.526, 9.416, 24.598], [4.342, 9.415, 23.063], [7.105, 8.265, 18.41], [1.677, 0.664, 24.173], [1.133, 0.96, 19.766], [0.213, 7.669, 22.776], [2.976, 4.321, 20.319], [5.777, 9.418, 24.584], [8.217, 5.922, 24.524], [9.409, 5.763, 20.931], [8.187, 7.666, 22.569], [4.159, 5.85, 20.979], [8.843, 3.861, 18.745], [5.455, 0.668, 22.77], [7.173, 2.656, 17.974], [7.975, 7.708, 20.258], [5.217, 6.171, 17.113], [9.797, 0.646, 12.825], [10.343, 10.4, 15.376], [5.049, 10.132, 16.946], [6.819, 3.244, 10.453], [1.606, 3.788, 14.844], [0.533, 9.883, 16.314], [0.999, 3.94, 19.901], [8.852, 10.485, 12.796], [3.893, 0.36, 18.647], [2.138, 1.256, 14.804], [7.232, 2.73, 12.672], [5.896, 3.344, 14.92], [9.758, 7.661, 19.2], [10.343, 9.301, 17.297], [8.017, 10.176, 16.606], [1.843, 9.112, 20.117], [4.24, 0.548, 17.344], [4.624, 1.488, 14.085], [7.023, 2.988, 11.554]]}, "structure_after_r2SCAN": {"cell_angstrom": [10.5, 10.5, 30.0], "elements": "O O O O O Si Si O Si Si Si O Si Si O O O Si O Si Si O O Si Si Si O O O O O Si O O O O O O O O Si O O O Si O O O O O O O O Si O O O Si Si O Si Si Si O Si O Si O O O O O Hf O O O Hf O Hf O O O O O O O Hf O O O Hf Hf O O O O Hf O O O O O O Hf Hf O Hf O Hf O O Hf O O Hf Hf O O Hf O Hf O Hf O Hf O Hf O O Hf O Hf O O Hf O O O O O O O Hf Hf Sr C O O O O C O O O Sr O Sr O O Sr O C O C", "tags": "10101100000011110010110100110001001100111010000101011100101101001011011021122222121211221221222121211111111222211122211221121112221212122121121111111111111111111111", "positions_angstrom": [[9.538, 7.422, 10.781], [6.463, 9.793, 5.399], [6.015, 5.933, 14.306], [7.145, 3.904, 5.78], [5.094, 5.643, 11.811], [9.324, 0.788, 9.154], [5.062, 9.721, 6.237], [4.737, 3.018, 6.323], [2.286, 0.317, 6.317], [1.471, 7.931, 7.586], [6.609, 5.971, 8.672], [3.157, 4.156, 8.053], [2.613, 5.109, 14.155], [8.528, 6.116, 10.941], [1.132, 8.033, 9.163], [3.436, 4.076, 13.103], [5.326, 6.929, 8.298], [5.747, 4.28, 6.515], [1.25, 8.974, 11.457], [3.699, 2.698, 7.513], [0.135, 8.563, 10.324], [4.432, 1.851, 11.358], [3.79, 0.089, 5.681], [3.524, 5.307, 11.957], [8.681, 3.822, 6.348], [6.807, 9.943, 8.666], [9.877, 9.955, 9.915], [3.997, 8.561, 11.182], [4.597, 8.189, 6.127], [6.177, 4.528, 8.066], [0.676, 4.201, 8.692], [3.57, 1.618, 10.018], [8.748, 3.639, 7.968], [8.982, 10.395, 5.46], [7.889, 5.858, 12.41], [7.092, 6.197, 10.162], [1.889, 9.407, 7.028], [8.011, 6.479, 7.952], [9.726, 2.195, 9.888], [7.691, 0.734, 9.124], [2.177, 4.108, 9.358], [4.516, 2.015, 8.732], [1.577, 10.497, 16.293], [9.978, 0.842, 7.676], [9.97, 1.032, 6.06], [5.452, 10.163, 7.776], [8.366, 7.775, 5.637], [2.295, 2.627, 10.012], [2.732, 6.909, 7.333], [2.928, 0.115, 10.016], [0.962, 0.732, 5.453], [2.604, 6.267, 12.963], [3.01, 10.536, 12.621], [2.741, 9.601, 11.301], [9.45, 2.54, 5.701], [2.49, 1.681, 7.19], [6.3, 7.863, 12.357], [7.912, 9.303, 5.978], [5.586, 8.942, 11.426], [6.377, 9.152, 10.012], [9.066, 6.73, 6.692], [6.312, 6.295, 12.809], [4.341, 6.862, 6.988], [4.889, 5.607, 6.083], [4.469, 0.865, 12.679], [9.337, 5.275, 6.01], [9.72, 3.709, 9.257], [5.642, 10.308, 12.3], [0.046, 7.358, 7.022], [2.736, 5.11, 10.53], [9.3, 4.788, 10.393], [7.828, 9.237, 7.612], [9.261, 10.038, 22.932], [7.366, 2.388, 16.144], [6.594, 3.195, 20.117], [-0.126, 1.289, 22.653], [6.593, 8.288, 24.023], [5.441, 3.038, 24.462], [4.002, 3.037, 22.943], [2.633, 10.03, 24.405], [6.376, 1.246, 18.603], [0.189, 6.539, 24.468], [5.754, 4.381, 17.268], [5.442, 6.542, 24.462], [9.037, 2.988, 20.846], [0.683, 3.113, 17.302], [6.594, 4.789, 24.028], [2.632, 6.533, 24.416], [6.553, 9.991, 20.534], [-0.125, 4.787, 22.656], [9.258, 3.039, 22.935], [2.925, 8.254, 20.287], [2.596, 1.287, 22.457], [5.122, 4.787, 22.647], [2.633, 3.029, 24.421], [4.028, 8.417, 18.676], [9.26, 6.539, 22.931], [0.435, 6.075, 17.26], [0.19, 3.036, 24.472], [1.501, 6.926, 19.888], [3.386, 3.05, 20.703], [3.943, 10.118, 20.768], [3.058, 5.036, 18.305], [5.286, 10.013, 18.9], [7.588, 4.892, 20.415], [0.213, 1.612, 12.623], [-0.195, 10.22, 19.202], [5.123, 8.285, 22.637], [4.004, 6.535, 22.942], [2.599, 8.275, 22.457], [7.88, 3.042, 24.4], [-0.177, 6.413, 19.096], [3.552, 2.192, 16.587], [6.639, 6.56, 19.918], [1.342, 8.284, 24.042], [1.34, 4.784, 24.048], [7.849, 4.788, 22.443], [3.329, 5.504, 15.553], [1.721, 4.706, 16.81], [7.849, 1.293, 22.443], [6.59, 1.289, 24.026], [9.065, 10.166, 20.772], [2.648, 1.199, 20.324], [7.88, 10.039, 24.393], [10.163, 3.046, 18.989], [8.902, 1.378, 18.715], [7.586, 1.341, 20.347], [2.597, 4.776, 22.464], [0.19, 10.036, 24.47], [4.006, 10.035, 22.934], [6.8, 8.847, 18.262], [1.342, 1.285, 24.044], [0.821, 1.562, 19.709], [-0.123, 8.289, 22.648], [2.652, 4.934, 20.219], [5.442, 10.038, 24.456], [7.881, 6.542, 24.395], [9.066, 6.402, 20.787], [7.851, 8.286, 22.441], [3.832, 6.468, 20.852], [8.585, 4.468, 18.62], [5.12, 1.289, 22.641], [6.992, 3.127, 17.86], [7.678, 8.28, 20.106], [4.954, 6.554, 17.271], [9.748, 0.96, 12.663], [10.172, 10.946, 15.198], [4.74, 10.772, 16.828], [6.857, 3.211, 10.464], [1.364, 4.271, 14.743], [0.331, 10.475, 16.18], [0.684, 4.561, 19.828], [8.782, 10.826, 12.656], [3.587, 1.035, 18.512], [2.005, 1.711, 14.599], [7.024, 2.845, 12.749], [5.563, 3.598, 14.92], [9.459, 8.269, 19.048], [10.102, 9.94, 17.163], [7.776, 10.625, 16.401], [1.539, 9.73, 19.982], [3.95, 1.198, 17.219], [4.51, 1.592, 14.05], [6.93, 3.029, 11.6]]}, "run_times": ["melt and quench of 2 cells with the learned potential PET-MAD, 64 runs (164 atoms): 3,120 to 6,365 s each on 4 vCPUs (AMD EPYC, Intel Xeon).", "r²SCAN relaxation, 126 runs (164 atoms): 110 to 1,113 s each on 16 vCPUs (AMD EPYC, Intel Xeon).", "HSE06 single point, 4 runs (164 atoms): 417 to 576 s each on 16 vCPUs (AMD EPYC)."]}